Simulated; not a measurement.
{"subject": "Diffusion of one Mo adatom at a close-packed step of Ag(100)", "series": ["Adatoms at a close-packed step of Ag(100), in which the adatom changes", "Mo adatoms at a close-packed step of metals' fcc (100) faces, in which the substrate's metal changes"], "substrate": "The cell has Ag₈₀ and one adatom, in 11.53 × 13.21 Å at 84°, and is 24.0 Å high. It was cut from the fcc crystal (a = 4.077 Å in r²SCAN+rVV10), with close-packed rows along x, and its lowest 40 atoms are held. The slab is the vicinal (9 1 1) face, whose straight steps have no kinks and lie only four or five rows apart. The clean slab was relaxed in each semilocal method, also from one random shake, which found nothing lower by over 0.02 eV. No other reconstruction was tried, whatever the real face does.", "method": {"r²SCAN+rVV10": "Plane-wave PAW in the DFT code, with a cutoff of 450 eV (the middle of a smooth one), 3 × 3 k-points centred on Γ, Gaussian smearing of 0.15 eV extrapolated to zero, and a dipole correction. Spin is collinear, with a free moment. Each site and saddle is converged to 0.03 eV/Å on DFT's own forces, and each saddle's DFT curvature along its path is negative or nearly zero, unless a doubt says otherwise. Forces had an SCF tolerance of 1e-6 eV an atom, which is looser than the default. Each energy had the default, and the program's search for lower electronic states.", "PBEsol": "Converged in the same way at its own lattice constant (-0.6%), with a cutoff of 420 eV. Its points began at r²SCAN+rVV10's, and it had no search of its own for other sites or paths.", "RPBE": "Converged in the same way at its own lattice constant (+3.3%), with a cutoff of 420 eV. Its points began at r²SCAN+rVV10's, and it had no search of its own for other sites or paths.", "search": "The learned potential PET-MAD-S v1.6.0 and then PET-OMat-S v1.0.0, corrected to this case's 35 r²SCAN+rVV10 points, proposed the structures. From 19 unlike places it found 4 sites and traced 6 paths between sites, and 1 exchange with one surface atom, of which DFT followed the lowest if it came within about 0.6 eV of the hops. Every energy here is DFT's, but which sites a saddle joins, and the stability of each point in other directions, rest on that corrected potential.", "left_out": "The energies have no zero-point or thermal part, and no spin–orbit coupling. The cell is neutral, and the surface has no defects but those named."}, "known_errors": ["Against 5 measured barriers along steps, r²SCAN+rVV10's median error is 35% (0.27 eV), and against 10 measured Ehrlich–Schwoebel barriers it is 0.15 eV (120% of their mean size), with 0.68 eV the worst. PBEsol's are 39% and 136%, and RPBE's 30% and 98%. Always guessing the median measured value would err by 18% and 0.05 eV (44%), so both miss our marks. It was noticed afterwards that one measured descent probably counts from a trap at the step's brink. Counted so, r²SCAN+rVV10's median error falls to 0.10 eV (85%), which still misses. Real steps have kinks, at which descent can be easier. On flat faces, mostly of metals, r²SCAN+rVV10's barriers have a median error of 26% against 87 measurements, which misses our mark of 20%.", "Against 26 measured adsorption energies of metal atoms, nearly all on metals, r²SCAN+rVV10's median error is 26% (0.53 eV; always guessing the measured median gives 15%), and it binds too strongly in 21. That misses our mark of 10%.", "A harder search from other starts, begun on another potential, was made for 7 random cases of this sort (1 slower one had not ended, and may do worse). It changed none of 27 barriers by over 0.03 eV, and 1 more had a value in only one of the searches. Rearranged structures are only met by chance, and it met one over 0.1 eV below the usual search's lowest in none of those cases.", "In 4 random cases at steps, one more layer with a finer k-mesh and more vacuum changed barriers by a mean of 0.02 eV (4% of their mean size) and at most 0.05 eV, and adsorption energies by a mean of 0.01 eV (1% or less of their mean size) and at most 0.01 eV. It changed one case's Ehrlich–Schwoebel barriers by more, from +0.09 to -0.06 eV by a hop, and from -0.07 to -0.16 by exchange. Wider terraces weren't tried. "], "meanings": "An adsorption energy is from the clean slab and the free atom, and is negative where the atom binds. The terrace's hop runs along the step, between the first and second rows behind the edge's own. A barrier for descending counts from the lowest site at the brink, or from the terrace's if the brink has none. An Ehrlich–Schwoebel barrier is the descent's saddle less that of the terrace's hop. In an exchange the adatom takes the place of an atom of the edge, and pushes it out to the step's foot. Exchange on the terrace and along the foot isn't covered, though on some (100) faces it is the terrace's easier move.", "doubts": ["Some of these results are doubtful; see the notes after them."], "energies_eV": {"barrier for hopping on the terrace": {"r²SCAN+rVV10": 0.448, "PBEsol": 0.603, "RPBE": 0.441}, "barrier for hopping along the step's foot": {"r²SCAN+rVV10": 0.294, "PBEsol": 0.391, "RPBE": 0.282}, "barrier for descending by a hop": {"r²SCAN+rVV10": 0.696, "PBEsol": 0.9, "RPBE": 0.612}, "Ehrlich–Schwoebel barrier, by a hop": {"r²SCAN+rVV10": 0.314, "PBEsol": 0.345, "RPBE": 0.203}, "barrier for descending by exchange": {"r²SCAN+rVV10": 0.439, "PBEsol": 0.398, "RPBE": 0.301}, "Ehrlich–Schwoebel barrier, by exchange": {"r²SCAN+rVV10": 0.057, "PBEsol": -0.157, "RPBE": -0.108}, "energy at the step's foot, from the terrace": {"r²SCAN+rVV10": -0.449, "PBEsol": -0.516, "RPBE": -0.339}, "adsorption energy at the step's foot": {"r²SCAN+rVV10": -2.569, "PBEsol": -3.016, "RPBE": -1.946}, "adsorption energy in the rearranged structure": {"r²SCAN+rVV10": -2.787}}, "agreement_between_methods": ["The barrier for hopping along the step's foot spans 0.109 eV among these 3 methods, or 34% of their mean size.", "They disagree on the sign of the Ehrlich–Schwoebel barrier, by exchange.", "The adsorption energy at the step's foot spans 1.070 eV among these 3 methods, or 43% of their mean size.", "Of descent by a hop and descent by exchange, descent by exchange is lower in r²SCAN+rVV10, PBEsol and RPBE."], "rates_per_second": {"about": "At 25, 100, 250 and 400 °C, for crossing one copy of that saddle from the site that its barrier counts from, by transition-state theory with no tunnelling or recrossing. Every method takes r²SCAN+rVV10's prefactors, which treat the adatom alone, on a held slab, as a quantum harmonic oscillator. The prefactors haven't been checked against measurements, and an error of 0.1 eV in a barrier changes a rate 49-fold at 25 °C and 5.6-fold at 400 °C.", "hopping on the terrace": {"prefactor": "2.6e12, 2.6e12, 2.6e12, 2.6e12 (from vibrations of 2.4, 2.4 and 3.3 THz at the site, and 2.1 and 3.5 THz across the saddle)", "r²SCAN+rVV10": "7.0e4, 2.3e6, 1.3e8, 1.2e9", "PBEsol": "1.7e2, 1.9e4, 4.0e6, 8.0e7", "RPBE": "9.2e4, 2.9e6, 1.5e8, 1.3e9", "fastest_over_slowest": "5.5e2, 1.5e2, 36, 16"}, "hopping along the step's foot": {"prefactor": "2.5e12, 2.5e12, 2.5e12, 2.5e12 (from vibrations of 2.3, 3.0 and 3.4 THz at the site, and 2.6 and 3.6 THz across the saddle)", "r²SCAN+rVV10": "2.6e7, 2.6e8, 3.6e9, 1.5e10", "PBEsol": "6.1e5, 1.3e7, 4.2e8, 2.9e9", "RPBE": "4.2e7, 3.8e8, 4.7e9, 1.9e10", "fastest_over_slowest": "70, 30, 11, 6.5"}, "descending by a hop": {"prefactor": "3.1e12, 3.1e12, 3.1e12, 3.1e12 (from vibrations of 2.4, 2.4 and 3.3 THz at the site, and 1.9 and 3.3 THz across the saddle)", "r²SCAN+rVV10": "5.3e0, 1.2e3, 6.1e5, 1.9e7", "PBEsol": "1.9e-3, 2.2e0, 6.6e3, 5.6e5", "RPBE": "1.4e2, 1.7e4, 3.9e6, 8.0e7", "fastest_over_slowest": "7.4e4, 7.8e3, 5.9e2, 1.4e2"}, "descending by exchange": {"prefactor": "2.6e12, 2.6e12, 2.6e12, 2.6e12 (assumed to be that for hopping on the terrace, so these rates may be tenfold off or more)", "r²SCAN+rVV10": "9.9e4, 3.1e6, 1.5e8, 1.3e9", "PBEsol": "4.9e5, 1.1e7, 3.8e8, 2.7e9", "RPBE": "2.1e7, 2.2e8, 3.3e9, 1.5e10", "fastest_over_slowest": "2.2e2, 73, 21, 11"}}, "sites_and_saddles_in_r²SCAN+rVV10": {"terrace site": {"nearest_neighbours_A": "1 Ag at 2.84, 3 Ag at 2.85", "distance_beyond_the_edge's_row_A": -4.28, "height_over_the_edge's_row_A": 2.03, "most_displaced_atom_of_the_slab": "Ag, by 0.05 Å", "adatom's_Bader_charge_e": 0.37, "adatom's_Hirshfeld_moment_muB": 4.49, "cell's_moment_muB": 4.88, "change_in_the_work_function_eV": -0.23, "atoms_around_the_adatom_A": "Mo 0.00 0.00 0.00; Ag -1.46 -1.14 -2.15; Ag -1.46 1.74 -1.71; Ag 1.48 -1.14 -2.15; Ag 1.48 1.74 -1.71; Ag 0.01 0.63 -3.93"}, "saddle on the terrace": {"energy_over_the_terrace_site_eV": 0.448, "nearest_neighbours_A": "1 Ag at 2.75, 1 Ag at 2.76", "distance_beyond_the_edge's_row_A": -4.27, "height_over_the_edge's_row_A": 2.3, "most_displaced_atom_of_the_slab": "Ag, by 0.10 Å", "adatom's_Bader_charge_e": 0.31, "adatom's_Hirshfeld_moment_muB": 4.82, "cell's_moment_muB": 5.13, "change_in_the_work_function_eV": -0.27, "adatom's_rough_share_of_the_motion_along_the_path": 0.95, "atoms_around_the_adatom_A": "Mo 0.00 0.00 0.00; Ag 0.00 -1.11 -2.52; Ag 0.00 1.83 -2.06; Ag 2.85 1.74 -1.95; Ag -2.85 -1.07 -2.39; Ag -2.85 1.74 -1.96; Ag 2.85 -1.07 -2.39"}, "site at the brink": {"energy_over_the_terrace_site_eV": 0.066, "nearest_neighbours_A": "2 Ag at 2.83, 2 Ag at 2.86", "distance_beyond_the_edge's_row_A": -1.42, "height_over_the_edge's_row_A": 1.99, "most_displaced_atom_of_the_slab": "Ag, by 0.05 Å", "adatom's_Bader_charge_e": 0.37, "adatom's_Hirshfeld_moment_muB": 4.49, "cell's_moment_muB": 4.92, "change_in_the_work_function_eV": -0.26, "atoms_around_the_adatom_A": "Mo 0.00 0.00 0.00; Ag -1.47 -1.15 -2.12; Ag 1.48 -1.15 -2.12; Ag 1.46 1.74 -1.73; Ag -1.47 1.74 -1.73; Ag 0.00 0.65 -3.89"}, "saddle of the descent by a hop": {"energy_over_the_terrace_site_eV": 0.762, "nearest_neighbours_A": "2 Ag at 2.79", "distance_beyond_the_edge's_row_A": 0.72, "height_over_the_edge's_row_A": 2.22, "most_displaced_atom_of_the_slab": "Ag, by 0.04 Å", "adatom's_Bader_charge_e": 0.29, "adatom's_Hirshfeld_moment_muB": 5.0, "cell's_moment_muB": 5.4, "change_in_the_work_function_eV": -0.34, "adatom's_rough_share_of_the_motion_along_the_path": 0.98, "atoms_around_the_adatom_A": "Mo 0.00 0.00 0.00; Ag -1.48 -0.37 -2.33; Ag 1.47 -0.36 -2.33; Ag 0.00 1.48 -3.92; Ag 1.44 -3.19 -2.68; Ag -1.45 -3.19 -2.69"}, "saddle of the descent by exchange": {"energy_over_the_terrace_site_eV": 0.505, "nearest_neighbours_A": "1 Ag at 2.69, 1 Ag at 2.73, 1 Ag at 2.80, 1 Ag at 2.96", "distance_beyond_the_edge's_row_A": -1.05, "height_over_the_edge's_row_A": 1.41, "most_displaced_atom_of_the_slab": "Ag, by 1.25 Å, with its neighbours 1 Ag at 2.67, 1 Ag at 2.72, 1 Mo at 2.73, 1 Ag at 2.92 Å", "adatom's_Bader_charge_e": 0.44, "adatom's_Hirshfeld_moment_muB": 4.24, "cell's_moment_muB": 4.82, "change_in_the_work_function_eV": -0.11, "adatom's_rough_share_of_the_motion_along_the_path": 0.4, "atoms_around_the_adatom_A": "Mo 0.00 0.00 0.00; Ag -0.96 -1.86 -1.69; Ag -0.94 2.43 -0.82; Ag 2.11 1.38 -1.21; Ag 1.99 -1.55 -1.55; Ag 0.54 0.19 -3.26; Ag -2.25 0.18 -3.33; Ag -3.61 1.32 -1.20"}, "site at the step's foot": {"energy_over_the_terrace_site_eV": -0.449, "nearest_neighbours_A": "2 Ag at 2.85, 2 Ag at 2.89, 1 Ag at 2.90", "distance_beyond_the_edge's_row_A": 2.91, "height_over_the_edge's_row_A": 0.06, "most_displaced_atom_of_the_slab": "Ag, by 0.07 Å", "adatom's_Bader_charge_e": 0.42, "adatom's_Hirshfeld_moment_muB": 4.28, "cell's_moment_muB": 4.74, "change_in_the_work_function_eV": -0.11, "atoms_around_the_adatom_A": "Mo 0.00 0.00 0.00; Ag -1.49 -1.05 -2.19; Ag 1.48 -1.05 -2.19; Ag 1.46 1.80 -1.72; Ag -1.46 1.81 -1.72; Ag 0.00 -2.86 -0.49; Ag 0.00 0.66 -3.98; Ag 2.86 -2.84 -0.49; Ag -2.88 -2.84 -0.50"}, "saddle along the step's foot": {"energy_over_the_terrace_site_eV": -0.156, "nearest_neighbours_A": "1 Ag at 2.73, 1 Ag at 2.87, 2 Ag at 2.99", "distance_beyond_the_edge's_row_A": 2.67, "height_over_the_edge's_row_A": 0.36, "most_displaced_atom_of_the_slab": "Ag, by 0.22 Å", "adatom's_Bader_charge_e": 0.39, "adatom's_Hirshfeld_moment_muB": 4.47, "cell's_moment_muB": 4.93, "change_in_the_work_function_eV": -0.13, "adatom's_rough_share_of_the_motion_along_the_path": 0.9, "atoms_around_the_adatom_A": "Mo 0.00 0.00 0.00; Ag 0.00 -0.81 -2.61; Ag 0.00 2.06 -2.00; Ag 1.42 -2.52 -0.74; Ag -1.43 -2.52 -0.74; Ag 2.87 -0.72 -2.36; Ag -2.88 -0.72 -2.36; Ag 2.86 2.08 -1.98; Ag -2.87 2.08 -1.98"}, "rearranged structure": {"energy_over_the_terrace_site_eV": -0.666, "nearest_neighbours_A": "2 Ag at 2.90, 2 Ag at 2.91, 2 Ag at 2.92, 1 Ag at 2.94, 1 Ag at 2.95", "distance_beyond_the_edge's_row_A": 0.02, "height_over_the_edge's_row_A": 0.13, "most_displaced_atom_of_the_slab": "Ag, by 2.92 Å, with its neighbours 2 Ag at 2.76, 2 Ag at 2.80, 1 Mo at 2.91 Å", "adatom's_Bader_charge_e": 0.49, "adatom's_Hirshfeld_moment_muB": 3.83, "cell's_moment_muB": 4.36, "change_in_the_work_function_eV": -0.01, "atoms_around_the_adatom_A": "Mo 0.00 0.00 0.00; Ag -1.44 -1.07 -2.28; Ag 1.44 -1.07 -2.28; Ag 0.00 2.89 0.27; Ag 0.00 -2.86 -0.52; Ag -2.91 0.02 -0.12; Ag 2.91 0.02 -0.11; Ag 1.49 1.81 -1.79; Ag -1.49 1.81 -1.78; Ag -2.87 -2.80 -0.51; Ag 2.87 -2.81 -0.51; Ag 0.00 0.70 -4.04"}}, "clean_surface": {"work_function_eV": {"r²SCAN+rVV10": 4.22, "PBEsol": 4.33, "RPBE": 3.98}}, "free_atom": {"moment_muB": {"r²SCAN+rVV10": 6.0, "PBEsol": 6.0, "RPBE": 6.0}}, "notes_on_the_results": {"doubts": ["The search met a structure in which the atom has gone beneath the surface, or displaced or reacted with its atoms, and which is 0.22 eV lower in r²SCAN+rVV10. So any barriers are those of a metastable adatom. In r²SCAN+rVV10 that structure is the exchange's end."]}, "run_times": ["r²SCAN+rVV10 relaxation of a bulk metal in the DFT code (1 atoms): 8 s on 8 vCPUs (AMD EPYC).", "r²SCAN+rVV10 relaxation of a clean slab (80 atoms): 482 s on 16 vCPUs (AMD EPYC).", "search for sites and paths on the learned potential PET-MAD-S v1.6.0 (81 atoms): 441 s on 8 vCPUs (AMD EPYC).", "r²SCAN+rVV10 single points that steer the search in the DFT code, 12 runs (81 atoms): 235 to 922 s each on 16 vCPUs (AMD EPYC, Intel Xeon).", "search for sites and paths on the learned potential PET-OMat-S v1.0.0, corrected to the DFT points so far, 3 runs (81 atoms): 188 to 447 s each on 8 vCPUs (AMD EPYC).", "r²SCAN+rVV10 points that settle a minimum, and its search for lower states, in the DFT code, 4 runs (81 atoms): 436 to 1,623 s each on 16 vCPUs (AMD EPYC, Intel Xeon).", "r²SCAN+rVV10 points that settle a saddle, and its search for lower states, in the DFT code, 4 runs (81 atoms): 645 to 1,296 s each on 16 vCPUs (AMD EPYC, Intel Xeon).", "r²SCAN+rVV10 single point of a clean slab, with the search for lower states, in the DFT code (80 atoms): 451 s on 16 vCPUs (AMD EPYC).", "r²SCAN+rVV10 states of a free atom in the DFT code (1 atoms): 25 s on 8 vCPUs (AMD EPYC).", "r²SCAN+rVV10 single points for the adatom's vibrations in the DFT code, 6 runs (81 atoms): 604 to 1,398 s each on 16 vCPUs (AMD EPYC, AMD EPYC 9755, Intel Xeon).", "PBEsol relaxation of a bulk metal in the DFT code (1 atoms): 8 s on 8 vCPUs (AMD EPYC).", "PBEsol relaxation of a clean slab, 2 runs (80 atoms): 33 to 220 s each on 16 vCPUs (AMD EPYC).", "PBEsol single point of a clean slab, with the search for lower states, in the DFT code (80 atoms): 230 s on 16 vCPUs (AMD EPYC).", "PBEsol states of a free atom in the DFT code (1 atoms): 10 s on 8 vCPUs (AMD EPYC).", "PBEsol points that settle a minimum, and its search for lower states, in the DFT code, 3 runs (81 atoms): 310 to 486 s each on 16 vCPUs (AMD EPYC, Intel Xeon).", "PBEsol points that settle a saddle, and its search for lower states, in the DFT code, 4 runs (81 atoms): 476 to 785 s each on 16 vCPUs (AMD EPYC, Intel Xeon).", "RPBE relaxation of a bulk metal in the DFT code (1 atoms): 8 s on 8 vCPUs (AMD EPYC).", "RPBE relaxation of a clean slab, 2 runs (80 atoms): 33 to 305 s each on 16 vCPUs (AMD EPYC).", "RPBE single point of a clean slab, with the search for lower states, in the DFT code (80 atoms): 247 s on 16 vCPUs (AMD EPYC).", "RPBE states of a free atom in the DFT code (1 atoms): 9 s on 8 vCPUs (AMD EPYC).", "RPBE points that settle a minimum, and its search for lower states, in the DFT code, 3 runs (81 atoms): 302 to 431 s each on 16 vCPUs (AMD EPYC).", "RPBE points that settle a saddle, and its search for lower states, in the DFT code, 4 runs (81 atoms): 401 to 849 s each on 16 vCPUs (AMD EPYC, Intel Xeon)."]}